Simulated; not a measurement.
{"formula": "C7H5CuN3O2", "space_group": "Pnma", "property": "refractive index and optical absorption", "method": {"name": "r²SCAN+rVV10 by independent particles, moved to HSE06's gap, without excitons, local fields, phonons or spin–orbit coupling", "program": "dft", "known_error": "We have no test on magnets, and in our tests on 54 other crystals with direct gaps over 1.2 eV, it missed the refractive index measured below the gap by 3% on average."}, "notes": ["The onsets share the error of HSE06's gap. In our tests on nine magnetic oxides of copper, HSE06's gap was always wider than the measured one, by 1.4 eV on average.", "The remaining notes are on the crystal's structure and ground state.", "r²SCAN makes azides too stable beside N₂. So an azide can seem stable though the real one would release energy by giving off N₂.", "Without a U, the gap in r²SCAN+rVV10 of a compound with moments on an open d shell can be several times too narrow.", "r²SCAN+rVV10 can choose the wrong magnetic order, or give one to a crystal that really has none."], "caution": "Some of these results are doubtful; see the notes after them.", "structure": {"cell": {"a": 6.586, "b": 7.018, "c": 16.054}, "sites": [["Cu", "4a", 0, 0, 0], ["C", "4c", 0.0288, 0.25, 0.3944], ["C", "4c", 0.3249, 0.25, 0.0651], ["C", "4c", 0.4022, 0.25, 0.3129], ["C", "8d", 0.1222, 0.0779, 0.3736], ["C", "8d", 0.1917, 0.5781, 0.8328], ["O", "8d", 0.2471, 0.0889, 0.0505], ["N", "4c", 0.2544, 0.25, 0.6759], ["N", "4c", 0.3447, 0.25, 0.6152], ["N", "4c", 0.4465, 0.25, 0.5523], ["H", "4c", 0.5474, 0.25, 0.2813], ["H", "8d", 0.0467, 0.5547, 0.3884], ["H", "8d", 0.1229, 0.055, 0.8137]], "relaxed_in": "r²SCAN+rVV10", "starting_structure": "a measured one from the Crystallography Open Database"}, "values": {"refractive_index_at_long_wavelengths": 1.82, "electronic_permittivity": 3.3, "refractive_index_at_589_nm": 1.86, "refractive_index_at_589_nm_by_polarisation": {"along a": 1.88, "along b": 1.88, "along c": 1.82}, "birefringence_at_long_wavelengths": 0.059, "birefringence_at_589_nm": 0.065, "abbe_number": 24, "onset_of_direct_absorption_at_1_per_μm_eV": 3.64, "onset_above_band_gap_eV": 0.27, "onset_of_direct_absorption_at_10_per_μm_eV": 4.69, "direct_absorption_at_589_nm_per_μm": 0, "efficiency_of_an_ideal_solar_cell_0.5_μm_thick_by_direct_absorption_percent": 0.7}, "ground_state": {"method": "r²SCAN+rVV10", "program": "dft", "energy_above_hull_meV_per_atom": 318, "magnetic_order": "ferromagnetic", "kind_of_order_is_decided_in_this_method": false}, "notes_on_the_results": {"notes": ["Every transition is moved up by 1.86 eV, which makes the least direct gap 3.50 eV, as in HSE06. The band gap in HSE06 is 3.37 eV, and without a phonon or the flip of a spin nothing is absorbed between the two.", "The transition across r²SCAN+rVV10's least direct gap, at Γ, is forbidden or nearly so: its Kane energy 2|p|²/m is under 0.01 eV. The first transition at that point whose mean Kane energy is 1 eV or more lies 1.86 eV higher.", "Some polarisation reaches 1 per μm at 3.55 eV, and at 3.96 eV all of them do, a spread of 0.41 eV. By axis, it is first reached at 3.96 eV along a, 3.55 eV along b and 3.83 eV along c.", "Up to 11 eV, the mean ε₂, smoothed by 0.1 eV, has 5 peaks, of which the lowest in energy and the most prominent are 1.1 at 4.8 eV, 2.4 at 5.5 eV, 4.4 at 6.1 eV and 4.7 at 7.3 eV.", "The shift exceeds the gap that it corrects, so the strength of the absorption near the edge is uncertain. Where that absorption is strong, the index is uncertain too, even at long wavelengths. In a magnet one shift for all transitions is crude, and those within an ion's own shell, which colour many such crystals, are missing. Local fields would lower the index and the absorption most for light polarised perpendicular to its chains.", "The remaining notes are on the crystal's structure and ground state.", "Its volume ends 8% smaller than in the measured structure from which it began. The calculation leaves out thermal and zero-point expansion.", "The magnetic order is undecided, since the lowest states are too close to rank with confidence."]}, "run_times": {"this_property": ["HSE06 single point with band energies (72 atoms, 12 k-points, bands at 6 k-points, spin-polarised): 68 s on 32 vCPUs (AMD EPYC).", "r²SCAN+rVV10 single point with independent-particle optics (72 atoms, 60 k-points, 30-point k-mesh for the optics, 337 bands, k·p interpolation between the k-points, spin-polarised): 2.6 min on 16 vCPUs (AMD EPYC).", "r²SCAN+rVV10 single point with independent-particle optics (72 atoms, 60 k-points, 1 k-point for the optics, 94 empty bands, spin-polarised): 2.2 min on 16 vCPUs (AMD EPYC).", "Together these used 1.9 vCPU-hours."]}}